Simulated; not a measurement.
{"formula": "Ti3InO", "space_group": "Pm-3m", "property": "magnetic moments under pressure", "method": {"name": "r²SCAN, from cells of slightly less and more volume with the shape and atoms relaxed, at 0 K", "program": "dft", "known_error": "In our tests of r²SCAN on three strongly magnetic metals, the net moment's fall with pressure was within 12% of the measured one in two of them, but three times too small in YFe₂, and in 29 crystals whose d ln m/d ln V was 1 or more, another meta-GGA found no magnetic order in half, and typically differed by a factor of two in the rest."}, "notes": ["The remaining notes are on the crystal's structure and ground state.", "r²SCAN can give a metal moments that are too large, or that the real one lacks, and can choose the wrong order."], "caution": "The crystal's structure or ground state is in some doubt; see the notes after the results.", "structure": {"cell": {"a": 4.201}, "sites": [["Ti", "3c", 0, 0.5, 0.5], ["In", "1a", 0, 0, 0], ["O", "1b", 0.5, 0.5, 0.5]], "relaxed_in": "r²SCAN", "starting_structure": "a calculated one from the Open Quantum Materials Database"}, "values": {"log_moment_slope_with_log_volume": 1.91, "hydrostatic_bulk_modulus_GPa": 138}, "ground_state": {"method": "r²SCAN", "program": "dft", "energy_above_hull_meV_per_atom": 52, "magnetic_order": "ferromagnetic", "kind_of_order_is_decided_in_this_method": false}, "notes_on_the_results": {"notes": ["With 2% less and more volume (steps of 0.02 in ln V), and the shape and atoms relaxed, in the same magnetic order, the pressure changes by +2.88 and −2.62 GPa, which is a bulk modulus of 138 GPa.", "The integral of the spin density's size, which is 0.64 μB per atom, changes by −3.87% when squeezed and by +3.76% when stretched, so d ln m/d ln V is 1.91. The net moment changes by −0.116 and +0.111 μB per formula unit.", "The remaining notes are on the crystal's structure and ground state.", "Another structure of this formula, one from OQMD in space group Cmcm, lies 26 meV per atom below the crystal.", "The magnetic order is undecided, since the lowest states are too close to rank with confidence."]}, "run_times": {"this_property": ["r²SCAN relaxation in a fixed cell, 3 runs (5 atoms, 1,372 k-points, spin-polarised, 1 step): 5 to 9 s each on 16 vCPUs (AMD EPYC), summing to 22 s."]}}